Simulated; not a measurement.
{"material": "A free film of polar orthorhombic (Pca2₁) ZrO2 with (001) faces, 6 layers of cations thick, at its crystal's own lattice, with 2 × (O added as a peroxide) on each face of the cell", "series": ["A free film of polar orthorhombic (Pca2₁) ZrO2 with (001) faces, 6 layers of cations thick, at its crystal's own lattice, with both faces ended alike. What changes is the ending.", "A free film of a compound in the phase polar orthorhombic (Pca2₁) with (001) faces, 6 layers of cations thick, at its crystal's own lattice, with 2 × (O added as a peroxide) on each face of the cell. What changes is the compound.", "A free film of ZrO2 with faces that come from the fluorite cube's {100}, 6 layers of cations thick, at its crystal's own lattice, with 2 × (O added as a peroxide) on each face of the cell. What changes is the phase and its face.", "A free film of polar orthorhombic (Pca2₁) ZrO2 with (001) faces, 6 layers of cations thick, at its crystal's own lattice, with n × (O added as a peroxide) on each face of the cell. What changes is the number n."], "method": "Plane-wave PAW DFT in VASP 6.6.1, with static nuclei and a 600 eV cutoff, on a neutral periodic film of Zr12O28 with 14 Å of vacuum and a dipole correction. It was cut from the crystal's r²SCAN+rVV10 structure (indexed on a cell of 5.273, 5.062 and 5.085 Å at 90.0°, 90.0° and 90.0°), with a face of 5.062 × 5.273 Å at 90.0°. Energies are on a 2×2 k-mesh that is shifted off Γ. Levels are on a 2×2 one with Γ, which can miss a band's edge, and so are HSE06's energies, as differences from r²SCAN+rVV10's. One-shot HSE06 is HSE06's energy and levels on r²SCAN+rVV10's orbitals, without self-consistency. There is no vibrational energy, substrate or electrode. The learned potential PET-MAD, with an electrostatic term of ours, relaxed 840 arrangements of a face on 1 cut of the crystal, with the inside held, and then 54 whole films. It also relaxed 2 starts made from the forms that like films take at another thickness or strain, in a smaller cell or in a like compound. With steps from PET-MAD, r²SCAN+rVV10 relaxed 3 structures, and this is the lowest. The others ended +0.00 and +0.45 eV from it. One that only DFT keeps may have little or no barrier against leaving its phase. No larger cell was searched, and no other phase unless this film or a like one fell into it. Every atom was free, with no symmetry. The other functionals' values are single points on that structure and on its crystal's. By our own marks, a film keeps its phase if at most a twentieth of its middle layers' bonds break, as few are new, and as vectors they lie within 0.35 Å of the crystal's on average. A bond that moves by over 1.2 Å counts as broken.", "known_errors": ["We have no measured energy for this sort of ending.", "The crystals' ionisation energies in HSE06, one-shot or self-consistent, against 9 from photoemission on oxides and GaN: 7% off on average (our mark is 10%), and 3 are too large in size; the changes between them are 71% off (mark 50%), and 24 of 27 go the right way. This missed our marks.", "A search with twice the effort, from another seed, found a lower form, by over 0.02 J/m², in 3 of 34 films with an ending or moved ions that keep their phase. The largest gain was 0.09 J/m², or 8% of their mean surface energy.", "The records give the forms so found, but a film with no such start may have missed as much.", "In PBEsol, Quantum ESPRESSO's energies for each area differ from VASP's by 1.1% on average, in 82 of our bare films.", "On average over the 319 of our bare ZrO2 films that had both, one-shot HSE06 differs from self-consistent HSE06 by 0.2% in the energy for each area, +0.05 eV (+0.6%) in the ionisation energy and +0.12 eV (+2.4%) in the gap."], "doubts": ["Some of these results are doubtful; see the notes after them."], "thickness_at_the_crystal's_density_nm": 1.53, "r²SCAN+rVV10_phase": "Of the 42 bonds that its middle has as cut, it has broken 9, and it has made 5 new. As vectors they lie 0.82 Å from the crystal's. The coordination there is 6.6. So it has left its phase, as it was cut. Of the compound's crystals that we calculated, each turned and strained to fit, the nearest to its middle is monoclinic (P2₁/c), with the atoms a root-mean-square 0.21 Å off, and the next is non-polar orthorhombic (Pbcn), at 0.28 Å. That is no close fit.", "energies": {"about": "The film's energy over that of its crystal and the gases, for the area of its two faces, so it's their mean. The cell takes up 2 O2, as free molecules at 0 K.", "excess_energy_J_per_m2": {"r²SCAN+rVV10": 1.992, "r²SCAN": 1.816, "PBEsol": 1.556, "LDA": 1.534, "one-shot HSE06": 1.792, "HSE06": 1.775, "spread_as_percent_of_the_main_value": 23}, "the_compound's_usual_phase": "monoclinic (P2₁/c)", "the_film's_energy_over_that_phase's_crystal_and_the_gases_meV_per_cation": {"r²SCAN+rVV10": 588.0, "r²SCAN": 554.1, "PBEsol": 484.5, "LDA": 466.1, "one-shot HSE06": 559.8, "HSE06": 555.5}, "its_own_crystal's_part_of_that_meV_per_cation": {"r²SCAN+rVV10": 34.8, "r²SCAN": 50.0, "PBEsol": 52.3, "LDA": 40.1, "one-shot HSE06": 62.4, "HSE06": 62.7}, "coverage": "7.49 × (O added as a peroxide) per nm²", "energy_of_the_change_from_the_bare_film_eV": {"for": "each (O added as a peroxide)", "r²SCAN+rVV10": 0.225, "r²SCAN": 0.324, "PBEsol": 0.152, "LDA": -0.136, "one-shot HSE06": 0.429, "HSE06": 0.416, "methods_agree_on_the_sign": "no"}}, "r²SCAN+rVV10_stress": {"about": "The film's stress beyond its crystal's, as the mean of its two faces. It's positive where a face would shrink, and x is along the cell's first axis.", "excess_stress_N_per_m": {"xx": -1.83, "yy": 2.85, "xy": -2.25}}, "r²SCAN+rVV10_polarisation": {"the_crystal's_bound_charge_by_formal_charges": "0.91 e on each face of the cell (55 μC/cm²), positive on the bottom"}, "levels_eV": {"the_top's_vacuum_over_the_bottom's": {"r²SCAN+rVV10": 0.01, "r²SCAN": 0.01, "PBEsol": 0.01, "LDA": 0.01, "HSE06": 0.0}, "about_the_edges": "Against the vacuum beside each face. The film's own edges are its last filled and first empty levels, wherever in the film they lie.", "the_film's_own_edges": {"r²SCAN+rVV10": {"top": {"ionisation_energy": 7.66, "electron_affinity": 4.39}, "bottom": {"ionisation_energy": 7.66, "electron_affinity": 4.38}, "gap": 3.28}, "one-shot HSE06": {"top": {"ionisation_energy": 8.53, "electron_affinity": 3.91}, "bottom": {"ionisation_energy": 8.52, "electron_affinity": 3.91}, "gap": 4.61}, "HSE06": {"top": {"ionisation_energy": 8.55, "electron_affinity": 4.1}, "bottom": {"ionisation_energy": 8.55, "electron_affinity": 4.09}, "gap": 4.45}}, "a_triplet's_energy_over_this_state_in_r²SCAN+rVV10": "about 3.1. "}, "r²SCAN+rVV10_structure": {"about": "Coordinations are Hoppe's effective ones, with their weighted bond lengths. An anion's charge is Bader's, with its hydrogens'. A face's anions are those down to 1.2 Å under its outer layer of cations.", "space_group_within_0.05_A": "P-1", "its_cut_leaves_two_like_faces": false, "the_crystal": {"coordination": 6.8, "bond_A": 2.148, "bader_charge_e": 2.68, "anions": ["4 O on 3 cations at 2.12 Å, -1.33 e", "4 O on 4 cations at 2.19 Å, -1.35 e"]}, "layers_of_cations_from_the_top": {"coordination": [6.6, 6.5, 6.6, 6.6, 6.5, 6.6], "bond_A": [2.116, 2.137, 2.139, 2.139, 2.137, 2.116], "bader_charge_e": [2.62, 2.68, 2.68, 2.68, 2.68, 2.62]}, "spacings_between_them_A": [2.644, 2.653, 2.65, 2.653, 2.644], "their_changes_from_the_crystal's_percent": [4.0, 4.4, 4.2, 4.4, 4.0], "each_face's_anions_and_any_foreign_ones_inside": {"top": ["1 O on 3 cations at 2.07 Å, -1.30 e", "1 O on 4 cations at 2.24 Å, -1.37 e", "1 O of a peroxide on 1 cation at 2.02 Å, -0.51 e", "3 O of a peroxide on 2 cations at 2.15 Å, -0.69 e"], "bottom": ["1 O on 3 cations at 2.07 Å, -1.30 e", "1 O on 4 cations at 2.24 Å, -1.37 e", "1 O of a peroxide on 1 cation at 2.02 Å, -0.51 e", "3 O of a peroxide on 2 cations at 2.15 Å, -0.69 e"]}, "cell_A": [[5.062, 0.0, 0.0], [0.0, 5.273, 0.0], [0.0, 0.0, 30.9]], "fractional_positions": {"O": "0.3971 0.5903 0.7732; 0.8500 0.8921 0.7508; 0.0606 0.0904 0.7486; 0.4596 0.4200 0.7372; 0.9631 0.4916 0.6911; 0.4812 0.8878 0.6791; 0.9819 0.9651 0.6636; 0.5406 0.3505 0.6514; 0.0374 0.4105 0.6068; 0.4917 0.8017 0.5915; 0.9899 0.8727 0.5799; 0.4475 0.2655 0.5648; 0.9467 0.3217 0.5213; 0.4911 0.7124 0.5054; 0.9935 0.7856 0.4945; 0.5379 0.1763 0.4786; 0.0370 0.2325 0.4351; 0.4946 0.6254 0.4200; 0.9928 0.6963 0.4083; 0.4471 0.0876 0.3930; 0.9438 0.1475 0.3485; 0.5023 0.5330 0.3363; 0.0029 0.6103 0.3208; 0.5212 0.0064 0.3087; 0.0245 0.0781 0.2626; 0.4229 0.4072 0.2513; 0.6335 0.6056 0.2491; 0.0845 0.9060 0.2268", "Zr": "0.2024 0.7340 0.7216; 0.7332 0.1844 0.7068; 0.7804 0.6588 0.6346; 0.2826 0.1056 0.6227; 0.2012 0.5723 0.5492; 0.7015 0.0154 0.5364; 0.7830 0.4828 0.4635; 0.2834 0.9257 0.4506; 0.2017 0.3924 0.3771; 0.7039 0.8393 0.3652; 0.7508 0.3137 0.2930; 0.2814 0.7640 0.2782"}}, "notes_on_the_results": {"doubts": ["This film has left the phase that it was cut from, so its values are those of what it became, and its energy for each area isn't that phase's surface energy. ", "The bare film leaves this phase, so the energy of the change from it includes that, and is only rough. "]}, "run_times": ["a crystal's r²SCAN+rVV10 relaxation in VASP, with steps from PET-MAD, 10 runs (12 to 24 atoms): 274 to 1,537 s each on 16 vCPUs (AMD EPYC, Intel Xeon).", "a search of the faces with the learned potential PET-MAD, 5 runs (36 to 40 atoms): 276 to 636 s each on 16 vCPUs (AMD EPYC, Intel Xeon).", "a film's r²SCAN+rVV10 relaxation in VASP, with steps from PET-MAD, 18 runs (36 to 40 atoms): 654 to 3,048 s each on 16 vCPUs (AMD EPYC, Intel Xeon).", "relaxations with the learned potential PET-MAD, 3 runs (36 to 40 atoms): 40 to 82 s each on 8 vCPUs (AMD EPYC, Intel Xeon).", "a film's single points in VASP, in r²SCAN+rVV10, r²SCAN, PBEsol and the LDA, with Bader's charges by critic2, 2 runs (36 to 40 atoms): 558 to 831 s each on 16 vCPUs (AMD EPYC).", "a film's r²SCAN+rVV10 single point in VASP, as a triplet (40 atoms): 1,470 s on 16 vCPUs (AMD EPYC).", "a film's one-shot HSE06 single point in VASP, after one in r²SCAN+rVV10, 2 runs (36 to 40 atoms): 393 to 597 s each on 16 vCPUs (AMD EPYC).", "a film's HSE06 single point in VASP, after one in r²SCAN+rVV10, 2 runs (36 to 40 atoms): 1,813 to 2,816 s each on 32 vCPUs (AMD EPYC, Intel Xeon).", "a crystal's single points in VASP, in r²SCAN+rVV10, r²SCAN, PBEsol and the LDA, with Bader's charges by critic2 (12 atoms): 222 s on 8 vCPUs (AMD EPYC).", "a crystal's one-shot HSE06 single point in VASP, after one in r²SCAN+rVV10, 3 runs (12 atoms): 152 to 197 s each on 8 vCPUs (AMD EPYC).", "a crystal's HSE06 single point in VASP, after one in r²SCAN+rVV10 (12 atoms): 718 s on 16 vCPUs (AMD EPYC).", "a crystal's single points in VASP, in r²SCAN+rVV10, r²SCAN, PBEsol and the LDA, with Bader's charges by critic2, 2 runs (12 atoms): 179 to 240 s each on 16 vCPUs (AMD EPYC).", "a crystal's HSE06 single point in VASP, after one in r²SCAN+rVV10, 2 runs (12 atoms): 1,148 to 1,197 s each on 32 vCPUs (AMD EPYC).", "a crystal's r²SCAN+rVV10 relaxation in VASP, with steps from PET-MAD, 2 runs (12 atoms): 330 to 446 s each on 8 vCPUs (Intel Xeon).", "a molecule's r²SCAN+rVV10 relaxation in VASP, with steps from PET-MAD, and its single points in the other functionals (2 atoms): 832 s on 16 vCPUs (AMD EPYC)."]}